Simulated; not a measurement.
{"formula": "Ca4SiP4", "space_group": "P-43n", "property": "spin–orbit splittings at the band edges", "method": {"name": "r²SCAN with spin–orbit coupling", "program": "dft", "known_error": "In our tests on 11 semiconductors with no atom heavier than tellurium, r²SCAN's split-off energies were typically 5% under the measured ones (in Carrier and Wei, arXiv:cond-mat/0403409), while its gaps are usually too narrow, and its spin splittings have had only one test against measurement (Sakano et al., arXiv:1205.3005)."}, "notes": ["The bands, and so the gap, were made self-consistent with spin–orbit coupling, with no atom moved.", "The remaining notes are on the crystal's structure and ground state.", "The gap in r²SCAN is typically 20 to 30% too narrow, by our tests."], "values": {"r²SCAN_gap_without_the_coupling_eV": 1.51, "r²SCAN_gap_with_the_coupling_eV": 1.49, "valence_top_at": "Γ", "conduction_bottom_at": "Γ", "valence_spin_splitting_meV": 0, "conduction_spin_splitting_meV": 0}, "structure": {"cell": {"a": 11.858}, "sites": [["Ca", "8e", 0.1457, 0.1457, 0.1457], ["Ca", "24i", 0.0956, 0.3548, 0.8663], ["Si", "2a", 0, 0, 0], ["Si", "6c", 0.25, 0.5, 0], ["P", "8e", 0.3905, 0.3905, 0.3905], ["P", "24i", 0.1076, 0.3537, 0.6179]], "relaxed_in": "r²SCAN", "starting_structure": "a calculated one from the Materials Project"}, "ground_state": {"method": "r²SCAN", "program": "dft", "energy_above_hull_meV_per_atom": 0, "magnetic_order": "none"}, "notes_on_the_results": {"notes": ["Without the coupling, the valence edge at Γ is a threefold level. With it, the second pair of levels there lies under 1 meV lower than the first, and the third 54 meV lower. The closest fit to one threefold level has a split-off energy of 54 meV. That doesn't count as a value, since without the coupling another level lies only 182 meV beyond it, and may be among those pairs.", "Without the coupling, the conduction edge isn't a threefold level that lies clear of the other bands, so it gets no split-off energy.", "Spins at the valence edge: the band's two branches lie within 1 meV of each other. At Γ the level is fourfold, or nearly, so no one linear coefficient describes it.", "Spins at the conduction edge: the band's two branches lie within 1 meV of each other. At Γ the level is fourfold, or nearly, so no one linear coefficient describes it."]}, "run_times": {"this_property": ["r²SCAN+SOC single point with band energies (72 atoms, 2×2×2 k-mesh, with a search for the band edges over many further k-points): 18 min on 16 vCPUs (Intel Xeon)."]}}